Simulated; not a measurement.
{"material": "amorphous SiO₂/largely crystalline HfO₂ with an oxide layer of 75% Nb and 25% Sr", "family": "dipole layers between amorphous silica and largely crystalline hafnia", "design": {"dopant": "Sr", "codopant": "Nb", "share": 75}, "added_cations_1e14_per_cm2": {"Nb": 5.44, "Sr": 1.81}, "method": "Learned potentials made this structure. NEP89 quenched the two films, and PET-MAD relaxed them, and then, with every mass set to 25 u, melted the middle of the stack at 5000 K, held it at 3200 K for 4.5 ps, cooled it to 1400 K in 9 ps and then to 100 K, and relaxed it. r²SCAN at 500 eV (PAW, Γ point, dipole correction) then relaxed it for up to 12 steps, towards 0.12 eV/Å. Atoms tagged 0 stayed where the potentials put them, and those tagged 2 moved as one body. The undoped stacks' and crystalline oxides' values were calculated beforehand in the DFT code, with the same PAW files. A threshold shift is the vacuum step of a blank, which is the same stack with a layer of HfO₂, less this stack's.", "check_against_measurements": "This method missed its check: for six elements, differences between mean shifts were 0.32 V off, where 0.25 was allowed and predicting no change gives 0.44. That supports a large change's direction, and not its size. The other quantities are unchecked. No measured shift was compared for Nb. Measured with Sr alone, in other stacks: the most negative of five caps of unknown dose (Kirsch et al., Applied Physics Letters, 2008), whose shifts were 0.25 to 0.6 V in size (Sivasubramani et al., VLSI Symposium 2007).", "limits": "There is no silicon channel, gate metal or fixed charge, and the layer was put at the interface by hand. The potentials have no explicit long-range electrostatics. PET-MAD's energies favour large dipoles more than r²SCAN's do, so it probably exaggerates differences between layers. The slab's free faces can set its gap. The melt's height is fixed by an assumed volume for each oxide, which the added thickness mostly repeats.", "note": "This is one small glass. Its step scatters from glass to glass by 0.6 to 1.2 V, depending on the layer, so only the mean of many is a prediction. A state's shares are as the DFT code divides it among the atoms, and another division would give other shares.", "zero_of_the_shifts": "The blank only adds HfO₂ to HfO₂, which should shift nothing, yet its vacuum step lies 0.26 ± 0.05 V from that of the stack with no layer, for an unknown cause. So the zero of these shifts is unsure by about that much, and those from the blank were mostly more negative than the measured ones.", "threshold_shift_of_all_cells_V": {"mean": -0.516, "standard_error": 0.071, "cells": 128, "mean_from_the_stack_with_no_layer": -0.252}, "r2SCAN": {"vacuum_step_hafnia_less_silica_eV": -1.04, "slab_gap_eV": 3.476, "highest_filled_state_shares": {"O": 0.95, "Si": 0.0, "Hf": 0.02, "Nb": 0.02, "Sr": 0.0}, "lowest_empty_state_shares": {"O": 0.32, "Si": 0.01, "Hf": 0.01, "Nb": 0.66, "Sr": 0.0}, "threshold_shift_V": -0.789, "largest_force_left_eV_per_angstrom": 0.074, "dopants": {"Nb": {"effective_coordination_number": 4.58, "oxygen_bond_angstrom": 1.918, "share_of_its_oxygens_on_Si": 0.17, "share_of_its_oxygens_on_Hf": 0.54}, "Sr": {"effective_coordination_number": 5.22, "oxygen_bond_angstrom": 2.526, "share_of_its_oxygens_on_Si": 0.1, "share_of_its_oxygens_on_Hf": 0.6}}, "Si_O_Si_bridges": 45, "oxygens_on_one_Si": 6, "O_O_bonds": 0}, "structure_from_the_learned_potentials": {"cell_angstrom": [10.5, 10.5, 29.0], "elements": "O O Si O O Si O O O O Si Si O Si O O Si Si Si O Si O O O Si Si O O O O Si Si O O O O Si O O O O O Si O Si Si O Si O O O O Si O O O O O O O O Si O Si Si Si O O Si O O O O O Hf O O O O O O Hf Hf Hf Hf O Hf Hf O O O O O O O Hf O Hf O O O O O O Hf O Hf Hf O O Hf O Hf O O O O O Hf Hf Hf O O Hf O O O Hf O O O Hf Hf O O Hf O O O O Hf Hf O O O O O O Nb Nb O Nb O O O O Nb O O Sr Nb O O O Sr O Nb O O", "tags": "1001110011011110011100101001010001101000000101000011000101100111111101012112212121111221111122222121122112221122212211111111222211122122121122221111111111111111111111111", "positions_angstrom": [[6.615, 5.653, 16.702], [4.109, 6.675, 7.166], [1.584, 4.051, 7.689], [1.422, 0.647, 11.728], [7.535, 5.19, 10.73], [1.4, 4.61, 10.86], [2.352, 7.379, 5.413], [8.678, 5.124, 7.306], [2.677, 1.721, 9.684], [8.842, 3.413, 9.415], [1.629, 8.667, 6.134], [8.871, 4.235, 10.826], [0.572, 9.261, 13.202], [2.036, 8.563, 9.354], [6.703, 9.015, 12.128], [1.655, 8.47, 7.76], [7.398, 9.168, 8.222], [3.847, 9.788, 15.206], [7.598, 10.103, 11.294], [8.779, 3.261, 12.14], [3.836, 0.393, 5.991], [2.869, 3.189, 7.221], [2.865, 7.24, 9.788], [0.127, 3.354, 7.525], [3.576, 6.629, 11.121], [7.943, 5.652, 5.942], [7.91, 9.407, 5.122], [4.199, 7.759, 12.095], [6.96, 10.434, 7.302], [3.14, 9.697, 9.579], [5.672, 6.67, 7.586], [6.789, 10.482, 5.681], [5.194, 10.15, 5.441], [0.798, 8.926, 10.406], [4.734, 9.551, 13.868], [5.534, 3.272, 6.348], [0.352, 9.88, 11.686], [0.074, 8.82, 5.646], [6.182, 8.06, 8.282], [6.534, 6.389, 6.255], [7.602, 4.289, 5.07], [2.514, 9.981, 5.739], [3.943, 3.288, 5.992], [5.176, 0.808, 9.749], [9.007, 8.393, 5.848], [5.464, 8.336, 13.031], [3.984, 0.674, 7.597], [2.973, 6.073, 6.16], [8.116, 2.613, 6.973], [3.692, 1.853, 5.237], [1.7, 3.203, 11.627], [1.75, 4.431, 9.285], [9.042, 3.619, 7.821], [3.614, 4.779, 5.338], [7.008, 1.477, 5.037], [4.853, 5.645, 10.882], [8.846, 6.849, 5.295], [2.346, 5.684, 11.653], [1.06, 2.798, 16.728], [8.65, 8.45, 7.446], [5.913, 5.393, 8.554], [3.715, 0.607, 9.132], [9.226, 10.214, 11.647], [2.472, 1.83, 11.299], [5.493, 1.783, 10.985], [6.039, 4.873, 10.111], [0.045, 3.936, 14.42], [5.81, 3.282, 10.412], [7.038, 2.917, 5.807], [7.666, 9.664, 9.723], [1.665, 5.462, 6.911], [4.056, 1.826, 11.858], [0.45, 6.042, 23.957], [9.524, 4.26, 18.406], [2.767, 4.376, 19.767], [8.09, 7.783, 21.948], [5.37, 0.788, 22.143], [0.121, 9.663, 16.261], [8.135, 2.531, 23.902], [1.402, 9.464, 20.037], [0.445, 2.542, 23.962], [5.16, 9.608, 18.506], [2.562, 7.806, 19.888], [10.438, 6.14, 18.528], [5.22, 6.206, 18.279], [0.443, 9.545, 23.963], [6.842, 4.283, 23.53], [7.76, 7.783, 19.801], [9.229, 9.562, 20.273], [3.943, 9.541, 20.251], [6.759, 5.908, 19.67], [6.645, 2.481, 20.161], [8.09, 4.28, 21.944], [8.134, 9.528, 23.908], [5.369, 4.288, 22.14], [1.592, 7.793, 23.534], [0.12, 0.79, 22.146], [2.565, 0.879, 19.818], [2.84, 7.799, 21.947], [3.918, 2.604, 20.309], [9.128, 0.672, 18.238], [8.09, 0.78, 21.95], [5.369, 7.791, 22.142], [9.248, 2.445, 20.24], [5.333, 2.507, 18.548], [0.118, 7.792, 22.147], [4.254, 2.538, 22.429], [6.841, 7.783, 23.532], [5.748, 2.297, 16.395], [6.051, 7.198, 13.985], [1.59, 0.793, 23.537], [8.139, 6.027, 23.903], [9.506, 2.537, 22.431], [7.118, 3.661, 18.106], [5.693, 2.536, 23.957], [2.886, 9.544, 23.907], [7.565, 1.734, 14.365], [1.182, 0.681, 18.328], [7.975, 4.169, 19.875], [10.482, 9.546, 18.53], [10.436, 2.312, 18.282], [4.091, 6.216, 16.407], [4.77, 9.797, 16.498], [7.839, 0.738, 19.876], [2.841, 4.291, 21.944], [2.891, 6.043, 23.898], [2.888, 2.546, 23.905], [9.508, 6.037, 22.43], [9.188, 7.845, 18.359], [6.406, 7.941, 18.145], [4.024, 6.118, 20.225], [9.504, 9.54, 22.434], [6.839, 0.783, 23.534], [6.666, 9.534, 20.057], [5.697, 6.036, 23.954], [4.258, 6.04, 22.425], [9.226, 6.038, 20.269], [0.12, 4.288, 22.146], [1.465, 2.811, 19.611], [1.441, 6.032, 19.983], [1.595, 4.29, 23.532], [4.253, 9.54, 22.432], [5.692, 9.536, 23.96], [2.84, 0.797, 21.95], [7.551, 10.077, 15.901], [3.826, 7.842, 18.288], [6.555, 0.743, 18.21], [4.311, 4.291, 18.374], [7.35, 1.292, 16.306], [0.873, 10.362, 14.766], [2.699, 8.604, 15.434], [1.495, 4.244, 15.636], [4.005, 0.904, 18.459], [10.3, 1.284, 14.254], [9.403, 5.933, 16.593], [3.037, 3.851, 14.882], [9.022, 2.836, 13.979], [6.847, 1.062, 11.562], [7.871, 4.317, 14.744], [5.279, 4.877, 14.691], [8.165, 4.541, 16.626], [10.308, 4.998, 10.969], [1.686, 5.256, 17.55], [1.49, 6.248, 15.218], [7.716, 7.773, 15.823], [1.248, 7.81, 18.03], [2.459, 7.057, 16.524], [8.883, 2.596, 16.419], [2.698, 0.462, 14.913]]}, "structure_after_r2SCAN": {"cell_angstrom": [10.5, 10.5, 29.0], "elements": "O O Si O O Si O O O O Si Si O Si O O Si Si Si O Si O O O Si Si O O O O Si Si O O O O Si O O O O O Si O Si Si O Si O O O O Si O O O O O O O O Si O Si Si Si O O Si O O O O O Hf O O O O O O Hf Hf Hf Hf O Hf Hf O O O O O O O Hf O Hf O O O O O O Hf O Hf Hf O O Hf O Hf O O O O O Hf Hf Hf O O Hf O O O Hf O O O Hf Hf O O Hf O O O O Hf Hf O O O O O O Nb Nb O Nb O O O O Nb O O Sr Nb O O O Sr O Nb O O", "tags": "1001110011011110011100101001010001101000000101000011000101100111111101012112212121111221111122222121122112221122212211111111222211122122121122221111111111111111111111111", "positions_angstrom": [[6.64, 5.815, 16.475], [4.109, 6.675, 7.166], [1.584, 4.051, 7.689], [1.444, 0.66, 11.692], [7.533, 5.241, 10.71], [1.39, 4.629, 10.837], [2.352, 7.379, 5.413], [8.678, 5.124, 7.306], [2.684, 1.715, 9.659], [8.817, 3.429, 9.396], [1.629, 8.667, 6.134], [8.872, 4.292, 10.771], [0.582, 9.268, 13.101], [2.047, 8.566, 9.336], [6.724, 9.046, 12.022], [1.655, 8.47, 7.76], [7.398, 9.168, 8.222], [3.852, 9.996, 14.954], [7.623, 10.16, 11.244], [8.791, 3.261, 12.012], [3.836, 0.393, 5.991], [2.869, 3.189, 7.221], [2.838, 7.216, 9.739], [0.127, 3.354, 7.525], [3.559, 6.632, 11.074], [7.943, 5.652, 5.942], [7.91, 9.407, 5.122], [4.18, 7.819, 11.972], [6.96, 10.434, 7.302], [3.172, 9.676, 9.575], [5.672, 6.67, 7.586], [6.789, 10.482, 5.681], [5.194, 10.15, 5.441], [0.794, 8.954, 10.344], [4.72, 9.687, 13.623], [5.534, 3.272, 6.348], [0.356, 9.913, 11.611], [0.074, 8.82, 5.646], [6.182, 8.06, 8.282], [6.534, 6.389, 6.255], [7.602, 4.289, 5.07], [2.514, 9.981, 5.739], [3.943, 3.288, 5.992], [5.185, 0.814, 9.744], [9.007, 8.393, 5.848], [5.443, 8.418, 12.882], [3.984, 0.674, 7.597], [2.973, 6.073, 6.16], [8.116, 2.613, 6.973], [3.692, 1.853, 5.237], [1.683, 3.216, 11.59], [1.773, 4.432, 9.274], [9.042, 3.619, 7.821], [3.614, 4.779, 5.338], [7.008, 1.477, 5.037], [4.841, 5.645, 10.879], [8.846, 6.849, 5.295], [2.338, 5.701, 11.631], [1.12, 3.07, 16.485], [8.65, 8.45, 7.446], [5.913, 5.393, 8.554], [3.726, 0.595, 9.131], [9.245, 10.273, 11.588], [2.482, 1.857, 11.271], [5.504, 1.804, 10.965], [6.04, 4.891, 10.107], [0.064, 4.131, 14.149], [5.826, 3.304, 10.408], [7.038, 2.917, 5.807], [7.705, 9.706, 9.686], [1.665, 5.462, 6.911], [4.063, 1.865, 11.824], [0.419, 6.264, 23.638], [9.52, 4.506, 18.116], [2.747, 4.591, 19.456], [8.059, 8.005, 21.629], [5.339, 1.01, 21.824], [0.127, 9.857, 16.044], [8.104, 2.753, 23.583], [1.372, 9.688, 19.724], [0.414, 2.764, 23.643], [5.121, 9.802, 18.237], [2.52, 8.027, 19.581], [10.412, 6.378, 18.227], [5.185, 6.415, 17.99], [0.412, 9.766, 23.644], [6.811, 4.504, 23.21], [7.732, 7.983, 19.497], [9.198, 9.807, 19.943], [3.904, 9.75, 19.946], [6.746, 6.079, 19.341], [6.597, 2.709, 19.865], [8.059, 4.502, 21.625], [8.103, 9.75, 23.589], [5.338, 4.509, 21.82], [1.561, 8.015, 23.215], [0.089, 1.012, 21.827], [2.516, 1.116, 19.508], [2.809, 8.021, 21.628], [3.882, 2.816, 19.988], [9.012, 0.938, 17.867], [8.059, 1.001, 21.631], [5.338, 8.013, 21.822], [9.223, 2.646, 19.92], [5.294, 2.699, 18.223], [0.086, 8.014, 21.828], [4.223, 2.76, 22.11], [6.81, 8.005, 23.214], [5.773, 2.455, 16.127], [6.009, 7.299, 13.859], [1.559, 1.014, 23.218], [8.108, 6.249, 23.584], [9.474, 2.759, 22.112], [7.197, 3.723, 17.769], [5.662, 2.758, 23.638], [2.855, 9.766, 23.588], [7.614, 1.853, 14.213], [1.093, 0.924, 18.055], [7.942, 4.364, 19.558], [10.447, 9.761, 18.225], [10.399, 2.563, 17.956], [4.112, 6.438, 16.107], [4.782, 9.955, 16.232], [7.794, 0.957, 19.585], [2.81, 4.512, 21.624], [2.86, 6.264, 23.579], [2.857, 2.768, 23.586], [9.476, 6.258, 22.112], [9.141, 8.067, 18.042], [6.366, 8.136, 17.868], [4.01, 6.337, 19.899], [9.472, 9.761, 22.115], [6.808, 1.004, 23.215], [6.638, 9.724, 19.782], [5.666, 6.258, 23.634], [4.227, 6.261, 22.106], [9.199, 6.281, 19.957], [0.088, 4.509, 21.826], [1.441, 3.055, 19.297], [1.418, 6.242, 19.679], [1.564, 4.512, 23.213], [4.222, 9.762, 22.113], [5.661, 9.758, 23.641], [2.809, 1.018, 21.631], [7.58, 10.276, 15.723], [3.776, 8.041, 17.977], [6.475, 0.919, 17.976], [4.306, 4.496, 18.054], [7.42, 1.47, 16.184], [0.97, 10.459, 14.563], [2.631, 8.872, 15.185], [1.517, 4.471, 15.32], [3.938, 1.106, 18.141], [10.398, 1.39, 14.047], [9.438, 6.148, 16.275], [3.059, 4.049, 14.586], [9.094, 2.885, 13.842], [6.867, 1.101, 11.531], [7.887, 4.47, 14.478], [5.313, 4.942, 14.465], [8.201, 4.745, 16.312], [10.306, 5.053, 10.902], [1.703, 5.527, 17.238], [1.549, 6.467, 14.889], [7.677, 7.967, 15.584], [1.213, 8.039, 17.741], [2.467, 7.253, 16.249], [8.998, 2.813, 16.097], [2.759, 0.707, 14.672]]}, "run_times": ["melt and quench of 2 cells with the learned potential PET-MAD, 64 runs (169 atoms): 2,205 to 4,944 s each on 4 vCPUs (AMD EPYC, Intel Xeon).", "r²SCAN relaxation, 128 runs (169 atoms): 111 to 1,099 s each on 16 vCPUs (AMD EPYC, Intel Xeon).", "HSE06 single point, 4 runs (169 atoms): 455 to 618 s each on 16 vCPUs (AMD EPYC)."]}